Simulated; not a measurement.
{"formula": "NaTl3Nb4O9(PO4)2", "space_group": "Ama2", "property": "relaxed structure and formation energy", "method": {"name": "r²SCAN", "program": "our DFT code", "known_error": "On oxides and halides in our tests, it missed measured formation enthalpies by 0.07 eV per atom and volumes by 1% on average. Its competing phases and elements may have used any of our builds. Put on one zero, their energies agreed within 0.13 meV per atom in nine of ten, but about one magnetic run in fifty ended in another state."}, "notes": ["A learned potential took the relaxation's first steps, and DFT finished it. No distortion of lower symmetry was looked for, except any that an order of spins or orbitals brings, so the crystal may be unstable against one.", "The values with spin–orbit coupling rest on a further run, with no atom moved. All the others leave it out. In our tests on six compounds, our DFT code and VASP differed by 0.01 eV per atom on average in the coupling's effect on the formation energy.", "The hull is built from a list of measured and predicted phases of these elements, in the same method. Most of those were relaxed by a learned potential and then loosely by DFT, which in a few left the potential's cell as it was.", "In our tests the cohesive energies of 22 transition metals missed by 0.4 eV per atom on average, and a compound carries its elements' errors in proportion.", "Without spin–orbit coupling, which lowers free atoms of Tl, Pb, Bi and Po, the cohesive energy is too high.", "A label such as Tl1 counts that element's sites, in the structure's order.", "Our list of phases has no other structure of this formula, so none was compared.", "The gap in r²SCAN is typically 20 to 30% too narrow, by our tests."], "values": {"formation_energy_eV_per_atom": -2.491, "energy_above_hull_meV_per_atom": 0, "cohesive_energy_eV_per_atom": 5.75, "band_gap_eV": 2.99, "gap_is_direct": true, "least_direct_gap_eV": 2.99, "density_g_per_cm3": 5.71, "volume_Å3_per_atom": 14.45, "magnetic_order": "none", "formation_energy_with_spin_orbit_eV_per_atom": -2.47, "band_gap_with_spin_orbit_eV": 2.99, "least_direct_gap_with_spin_orbit_eV": 2.99, "dimensions_of_bonding": 3, "is_polar": true, "nearest_neighbours_Å": {"P–O": 1.51, "Nb–O": 1.87, "Na–O": 2.42, "Tl–O": 2.67}, "neighbours": {"Na": "6 O (2 at 2.42, 2 at 2.44 and 2 at 2.49 Å) and 2 Tl at 3.48 Å", "Tl1": "9 O at 2.71 to 3.22 Å and 2 Na at 3.48 Å [2 more O at 3.62 Å]", "Tl2": "7 O at 2.67 to 3.24 Å [2 more O at 3.39 Å]", "Tl3": "6 O at 2.77 to 3.19 Å [2 more O at 3.35 Å]", "Nb1, Nb2 and Nb3": "6 O at 1.87 to 2.19 Å [NbO₆ octahedron, uneven bonds, angles 80 to 100°]", "P1 and P2": "4 O at 1.51 to 1.57 Å", "O1": "1 P at 1.51 Å, 2 Na at 2.44 Å and 2 Tl at 2.86 and 2.97 Å", "O2": "2 Nb at 1.98 Å (136° apart) and 2 Tl at 2.67 and 2.71 Å", "O3 and O4": "1 P at 1.55 to 1.57 Å, 1 Nb at 1.99 to 2.02 Å (P–O–Nb 127 to 155°) and 1 Tl at 2.92 to 3.19 Å", "O5 and O7": "2 Nb at 1.93 to 1.96 Å (140 to 146° apart) and 1 Tl at 2.77 to 3.07 Å", "O6": "1 P at 1.51 Å, 2 Na at 2.42 Å and 2 Tl at 2.82 and 3.22 Å", "O8": "2 Nb at 1.88 and 2.03 Å (151° apart) and 1 Tl at 2.73 Å", "O9": "2 Nb at 1.91 and 1.97 Å (143° apart) and 1 Tl at 3.18 Å", "O10": "2 Nb at 1.87 and 2.02 Å (153° apart)", "O11": "1 P at 1.55 Å, 1 Nb at 2.16 Å (P–O–Nb 138°), 1 Na at 2.49 Å and 1 Tl at 2.92 Å", "O12": "1 P at 1.55 Å, 1 Nb at 2.19 Å (P–O–Nb 130°) and 2 Tl at 2.97 and 3.17 Å"}, "shortest_distances_of_other_pairs_Å": {"Tl–P": 3.31, "Tl–Nb": 3.57, "Na–Nb": 3.67, "Nb–Nb": 3.68, "Na–Na": 3.68, "Tl–Tl": 3.87}, "lowest_mixture_of_other_formulas": [{"formula": "Tl2NbO2(PO4)", "space_group": "R-3", "share_of_atoms": 0.438, "formation_energy_eV_per_atom": -2.222, "structure_is_from": "the Materials Project"}, {"formula": "Na2Tl7Nb18O36(PO4)9", "space_group": "P1", "share_of_atoms": 0.364, "formation_energy_eV_per_atom": -2.613, "structure_is_from": "the Materials Project"}, {"formula": "NaNbO3", "space_group": "R3c", "share_of_atoms": 0.118, "formation_energy_eV_per_atom": -2.741, "structure_is_from": "the Materials Project"}, {"formula": "NaNb3O8", "space_group": "P2_1/c", "share_of_atoms": 0.081, "formation_energy_eV_per_atom": -2.847, "structure_is_by_analogy": true}], "energy_above_that_mixture_meV_per_atom": -15}, "measured": ["Measured at 293 K: a = 7.346 Å, b = 21.298 Å and c = 9.891 Å (European Journal of Solid State and Inorganic Chemistry 29, 563, 1992; COD 4030428). The relaxed volume is 0.8% larger. In the measured cell, the relaxed fractional coordinates put every atom within 0.09 Å of its measured place.", "Measured: volume 14.33 Å³/atom (293 K, diffraction)."], "structure": {"cell": {"a": 7.363, "b": 21.387, "c": 9.911}, "sites": [["Na", "4a", 0, 0, -0.0011], ["Tl", "4b", 0.25, 0.0282, 0.2905], ["Tl", "4b", 0.25, 0.1986, 0.1163], ["Tl", "4b", 0.25, 0.3606, 0.3025], ["Nb", "4a", 0, 0, 0.629], ["Nb", "4b", 0.25, 0.2366, 0.721], ["Nb", "8c", -0.0004, 0.3463, 0.9391], ["P", "4b", 0.25, 0.0876, 0.8575], ["P", "4b", 0.25, 0.385, 0.6631], ["O", "4b", 0.25, 0.0747, 0.0077], ["O", "4b", 0.25, 0.1501, 0.3647], ["O", "4b", 0.25, 0.1594, 0.8338], ["O", "4b", 0.25, 0.3157, 0.6099], ["O", "4b", 0.25, 0.3541, 0.9931], ["O", "4b", 0.25, 0.4297, 0.5447], ["O", "4b", 0.25, 0.4718, 0.1584], ["O", "8c", 0.0427, 0.065, 0.5048], ["O", "8c", 0.0618, 0.2723, 0.8298], ["O", "8c", 0.0672, 0.1972, 0.5945], ["O", "8c", 0.0751, 0.0613, 0.7927], ["O", "8c", 0.0785, 0.3934, 0.7516]], "relaxed_in": "r²SCAN", "before_relaxation": {"source": "a measured one from the Crystallography Open Database", "space_group": "Ama2", "cell": {"a": 7.346, "b": 21.298, "c": 9.891}, "sites": [["Na", "4a", 0, 0, 0], ["Tl", "4b", 0.25, 0.0273, 0.2922], ["Tl", "4b", 0.25, 0.2009, 0.1127], ["Tl", "4b", 0.25, 0.3568, 0.3015], ["Nb", "4a", 0, 0, 0.63], ["Nb", "4b", 0.25, 0.2364, 0.7217], ["Nb", "8c", 0.0019, 0.3469, 0.9386], ["P", "4b", 0.25, 0.0876, 0.857], ["P", "4b", 0.25, 0.3853, 0.664], ["O", "4b", 0.25, 0.077, 0.009], ["O", "4b", 0.25, 0.149, 0.356], ["O", "4b", 0.25, 0.16, 0.836], ["O", "4b", 0.25, 0.314, 0.612], ["O", "4b", 0.25, 0.354, 0.992], ["O", "4b", 0.25, 0.432, 0.547], ["O", "4b", 0.25, 0.471, 0.16], ["O", "8c", 0.038, 0.0645, 0.503], ["O", "8c", 0.062, 0.2718, 0.829], ["O", "8c", 0.069, 0.197, 0.589], ["O", "8c", 0.074, 0.0602, 0.788], ["O", "8c", 0.078, 0.3915, 0.752]]}}, "notes_on_the_results": {"notes": ["Through its 6 O, Na shares edges with 2 Na, 4 Tl, 1 Nb and 2 P, and corners with 2 Tl and 2 P. Through its 9 O, Tl1 shares faces with 2 Nb and 1 P, edges with 2 Na and 3 Tl, and corners with 1 Tl, 4 Nb and 3 P. Through its 7 O, Tl2 shares edges with 1 Tl, 4 Nb and 1 P, and corners with 2 Na and 3 Nb. Through its 6 O, Tl3 shares edges with 2 Na, 2 Nb and 1 P, and corners with 1 Tl (Tl–O–Tl 171°), 3 Nb and 2 P. Through its 6 O, Nb1 shares edges with 1 Na and 2 Tl, and corners with 2 Tl, 4 Nb (Nb–O–Nb 140 to 151°) and 2 P. Through its 6 O, Nb2 shares edges with 2 Tl, and corners with 2 Tl, 4 Nb (Nb–O–Nb 143 to 153°) and 2 P. Through its 6 O, Nb3 shares a face with 1 Tl, an edge with 1 Tl, and corners with 3 Tl, 5 Nb (Nb–O–Nb 136 to 153°) and 1 P. Through its 4 O, P1 shares edges with 2 Na and 1 Tl, and corners with 3 Tl and 3 Nb. Through its 4 O, P2 shares a face with 1 Tl, an edge with 1 Tl, and corners with 2 Na, 2 Tl and 3 Nb.", "The formation energy is relative to bcc Na, hcp Tl, bcc Nb, black P (measured enthalpies usually start from red P or else from white P, which lies higher) and O₂ molecules.", "The relaxed crystal is itself among the listed phases, one from the Materials Project, and the Materials Project or the COD lists a sample in its space group.", "No moments survive from a start with parallel spins.", "The band gap is direct, at Γ."]}, "run_times": {"relaxation_and_ground_state": ["The learned potential PET-MAD, first guess at the structure, which DFT may not use (54 atoms): 13 s on 4 vCPUs (Intel Xeon).", "Our DFT code, r²SCAN single point (54 atoms, 16 k-points, spin-polarised): 21 s on 16 vCPUs (AMD EPYC).", "Our DFT code, r²SCAN single point (54 atoms, 12 k-points): 33 s on 4 vCPUs (AMD EPYC).", "Our DFT code, r²SCAN relaxation, 2 runs (54 atoms): 27 s (48 k-points, 2 steps) and 38 s (16 k-points, 10 steps) on 16 vCPUs (AMD EPYC).", "Our DFT code, r²SCAN single point with band energies, 2 runs (54 atoms, 16 k-points): 33 s (bands at 25 k-points) and 39 s (bands at 42 k-points) on 16 vCPUs (AMD EPYC).", "Our DFT code, r²SCAN+SOC single point with band energies (54 atoms, 12 k-points, bands at 11 k-points): 81 s on 16 vCPUs (AMD EPYC).", "Together these used 67 vCPU-minutes."]}}